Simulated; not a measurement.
{"formula": "C36H44", "space_group": "P-1", "property": "orbital make-up of the electronic states", "method": {"name": "r²SCAN+rVV10, with Löwdin's projections of the states", "program": "our DFT code", "known_error": "In our tests on 61 crystals, our DFT code and VASP agreed within 0.05 eV on a centre and 1 point on a share nine times in ten, but another choice of orbitals often changes a share by 10 to 60% of itself, and typically moves a centre by 0.1 eV, or by 0.3 for an early metal's d and 0.7 for a metal's p."}, "notes": ["Our DFT code projects the states on free atoms' orbitals, made orthogonal by Löwdin's method, and our own script averages over energy, so counts and shares are approximate.", "A shell's centre is the mean energy of the middle 80% of its filled states, over all its element's atoms, and its marks are the means around their 10% and 90% points. Its count includes its share of the bonds, so a formally empty shell has one too.", "Energies are from the valence-band top, and states are counted down to −12 eV, or −17 for C 2p. A shell may have gaps between its marks, so its centre is a mean and needn't be a level. Weight in a distant band can pull a mark far out, and the centre too.", "The shares of the highest filled and the lowest empty state are means over any states that are degenerate with them. Those within 0.3 eV can differ, since a flatter band nearby can outweigh that state.", "The rest of the states lies in shells that aren't named, such as most elements' outer s, or in no orbital, as between the atoms.", "The remaining notes are on the crystal's structure and ground state.", "In a crystal of molecules, the gap in r²SCAN+rVV10 was typically 35 to 45% narrower than by G₀W₀ in our tests."], "values": {"filled_shells": {"C 2p": {"electrons_per_atom": 3.1, "centre_eV": -5.4, "lower_mark_eV": -11.4, "upper_mark_eV": -2.1}, "H 1s": {"electrons_per_atom": 0.7, "centre_eV": -5.46, "lower_mark_eV": -10.3, "upper_mark_eV": -2.9}}, "shares_within_0.3_eV_of_the_valence_band_top_percent": {"C 2p": 97, "H 1s": 2, "the rest": 1}, "shares_within_0.3_eV_of_the_conduction_band_bottom_percent": {"C 2p": 95, "H 1s": 2, "the rest": 4}, "shares_of_the_highest_filled_state_percent": {"C 2p": 97, "H 1s": 3, "the rest": 1}, "shares_of_the_lowest_empty_state_percent": {"C 2p": 94, "H 1s": 2, "the rest": 3}}, "structure": {"cell": {"a": 8.208, "b": 8.773, "c": 9.025, "alpha": 87.66, "beta": 79.12, "gamma": 86.61}, "sites": [["C", "2i", 0.0013, 0.2757, 0.0579], ["C", "2i", 0.0161, 0.1655, 0.8149], ["C", "2i", 0.0615, 0.9168, 0.2947], ["C", "2i", 0.0714, 0.8085, 0.0358], ["C", "2i", 0.0972, 0.6999, 0.4879], ["C", "2i", 0.1592, 0.3356, 0.0128], ["C", "2i", 0.1717, 0.2218, 0.7692], ["C", "2i", 0.182, 0.8108, 0.3677], ["C", "2i", 0.2225, 0.5853, 0.5406], ["C", "2i", 0.2297, 0.4233, 0.1132], ["C", "2i", 0.2393, 0.8735, 0.9835], ["C", "2i", 0.2483, 0.3063, 0.8635], ["C", "2i", 0.3272, 0.8327, 0.8255], ["C", "2i", 0.3844, 0.4727, 0.0603], ["C", "2i", 0.41, 0.3621, 0.8109], ["C", "2i", 0.4072, 0.1655, 0.3663], ["C", "2i", 0.4744, 0.4419, 0.9102], ["C", "2i", 0.5006, 0.8936, 0.7846], ["H", "2i", 0.0044, 0.6397, 0.4436], ["H", "2i", 0.0364, 0.0365, 0.6165], ["H", "2i", 0.0286, 0.7645, 0.5836], ["H", "2i", 0.0646, 0.7012, 0.8288], ["H", "2i", 0.1274, 1.0138, 0.2375], ["H", "2i", 0.1667, 0.5145, 0.637], ["H", "2i", 0.1588, 0.4464, 0.2251], ["H", "2i", 0.2256, 0.9983, 0.9915], ["H", "2i", 0.239, 0.2003, 0.6556], ["H", "2i", 0.2638, 0.8793, 0.418], ["H", "2i", 0.2531, 0.8763, 0.7421], ["H", "2i", 0.2629, 0.7455, 0.2793], ["H", "2i", 0.2779, 0.5086, 0.4499], ["H", "2i", 0.2793, 0.1304, 0.3934], ["H", "2i", 0.3211, 0.8359, 0.0624], ["H", "2i", 0.3235, 0.6432, 0.5741], ["H", "2i", 0.3379, 0.7082, 0.8169], ["H", "2i", 0.4026, 0.2904, 0.3645], ["H", "2i", 0.4292, 0.1418, 0.1268], ["H", "2i", 0.4731, 0.3397, 0.6964], ["H", "2i", 0.4699, 0.1249, 0.4585], ["H", "2i", 0.492, 0.0189, 0.7819]], "relaxed_in": "r²SCAN+rVV10", "starting_structure": "a measured one from the Crystallography Open Database"}, "ground_state": {"method": "r²SCAN+rVV10", "program": "our DFT code", "energy_above_hull_meV_per_atom": 100, "magnetic_order": "none"}, "run_times": {"this_property": ["Our DFT code, r²SCAN+rVV10 single point with density of states (80 atoms, 3×3×3 k-mesh, 7×7×7 k-mesh for the density of states): 4.8 min on 16 vCPUs (Intel Xeon)."]}}